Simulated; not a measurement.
{"formula": "Ir6Sn5B2", "space_group": "P-62m", "property": "thermal expansion", "method": {"name": "the quasi-harmonic approximation to first order (Grüneisen's relation), by finite displacements in r²SCAN", "program": "The DFT code for the forces and stresses, with our own scripts for the phonons and their sums", "known_error": "In our test of r²SCAN on 24 metals, mostly elements, the mean coefficient near 300 K was typically 10% from the measured one, and nine in ten were within 27%, while along an axis r²SCAN and PBEsol differed by up to 7 × 10⁻⁶/K in seven metals, and by 17 in a layered one."}, "notes": ["The phonons are frozen waves at 2 special wavevectors, in supercells of up to 26 atoms, with the crystal pulled and pushed by up to 0.8%.", "The modes and the stiffness are kept as at 0 K, so above 300 K a real crystal's coefficient usually rises further than these do.", "The full quasi-harmonic approximation, which lets the crystal soften as it swells, is no surer than the first order. Here the full approximation takes each frequency as a straight line in the strain. In our test on seven cubic crystals, a fifth to a third of its rise over the first-order value came from that simplification.", "In our test, a finer set of wavevectors typically moved the Grüneisen parameter of a group of modes by under 0.1, but by up to 0.4, and its mean frequency by up to 6%.", "The listed modes are at the volume of 0 K, and their Grüneisen parameters are for pressure from all sides. A single mode's is less sure than a group's, above all at a low frequency.", "In a metal the axes are much less sure than their mean.", "Left out are defects, melting and other changes of phase, and any anharmonicity beyond the modes' shift with strain.", "A mean coefficient is over the directions, and at one temperature unless a range is named. The bulk moduli are Reuss's bound. Those at 0 and 300 K are the static lattice's at those temperatures' volumes, so they have only the softening that comes from swelling. The modes are grouped by frequency, and their Grüneisen parameters are weighted by heat capacity. Those, the thermal pressures and any compliances are at the volume of 0 K with zero-point motion, and the mean coefficient is the thermal pressure over three times the modulus there.", "The values leave out spin–orbit coupling."], "values": {"mean_linear_expansion_at_300_K_1e-6_per_K": 8.7, "expansion_by_axis_at_300_K_1e-6_per_K": {"a": 11.2, "b": 11.2, "c": 3.8}, "thermal_pressure_by_axis_at_300_K_MPa_per_K": {"a": 5.2, "b": 5.2, "c": 4.0}, "compliances_at_0_K_per_TPa": {"S11 + S12": 2.63, "S13": -0.65, "S33": 2.68}, "mean_linear_expansion_by_temperature_1e-6_per_K": {"100 K": 6.3, "200 K": 8.1, "300 K": 8.7, "400 K": 9.0, "500 K": 9.2, "700 K": 9.4, "1000 K": 9.5, "1300 K": 9.6}, "mean_linear_expansion_from_300_to_1000_K_1e-6_per_K": 9.3, "fully_quasi_harmonic_expansion_at_300_K_1e-6_per_K": 9.3, "electrons_part_of_expansion_1e-6_per_K": 0.1, "mean_gruneisen_parameter_at_300_K": 2.15, "mean_frequency_by_third_of_the_modes_cm-1": {"lowest": 86, "middle": 139, "highest": 350}, "gruneisen_parameter_by_third_of_the_modes": {"lowest": 2.2, "middle": 2.2, "highest": 1.9}, "part_of_mean_expansion_by_third_of_the_modes_1e-6_per_K": {"lowest": 3.3, "middle": 3.2, "highest": 2.2}, "thermal_pressure_at_300_K_MPa_per_K": 4.9, "zero_point_swelling_percent_of_volume": 0.34, "volume_at_300_K_Å3_per_atom": 16.66, "density_at_300_K_g_per_cm3": 13.56, "static_bulk_modulus_GPa": 190, "bulk_modulus_at_0_K_GPa": 187, "bulk_modulus_at_300_K_GPa": 182, "heat_capacity_at_constant_pressure_at_300_K_J_per_K_mol_atoms": 23.2, "specific_heat_at_300_K_J_per_g_K": 0.17, "electrons_part_of_heat_capacity_J_per_K_mol_atoms": 0.1, "calculated_wavevectors": [{"at": "M", "percent_of_zone": 50.0, "modes_as_cm-1_and_gruneisen_parameter": [[40, 5.1], [66, 2.2], [67, 1.2], [69, 3.4], [72, 1.2], [75, 3.6], [79, 2.5], [86, 3.7], [95, 1.1], [97, 2.9], [103, 2.0], [108, 1.4], [112, 1.9], [117, 2.1], [118, 2.0], [118, 2.5], [121, 1.9], [123, 1.8], [134, 2.6], [136, 1.6], [138, 2.8], [140, 2.5], [147, 1.9], [147, 2.6], [152, 2.8], [161, 2.5], [168, 1.7], [186, 1.84], [193, 1.78], [196, 1.9], [211, 2.36], [219, 2.22], [236, 2.14], [468, 1.69], [475, 1.66], [494, 1.58], [551, 1.33], [557, 1.32], [651, 1.28]]}, {"at": "L", "percent_of_zone": 50.0, "modes_as_cm-1_and_gruneisen_parameter": [[65, 2.5], [73, 1.3], [78, 2.5], [78, 1.3], [84, 2.4], [87, 1.8], [88, 0.8], [96, 2.3], [99, 2.2], [101, 1.9], [101, 1.4], [108, 3.5], [115, 1.6], [124, 3.2], [126, 2.1], [130, 1.6], [135, 2.9], [137, 1.4], [140, 1.9], [141, 2.6], [143, 2.7], [148, 1.3], [151, 2.8], [154, 2.0], [158, 2.6], [163, 1.7], [163, 2.2], [163, 1.6], [167, 2.4], [177, 2.23], [208, 2.33], [212, 2.35], [220, 2.3], [493, 1.61], [495, 1.6], [503, 1.48], [505, 1.48], [539, 1.34], [648, 1.37]]}]}, "measured": ["Measured: volume 16.18 Å³/atom (diffraction)."], "structure": {"cell": {"a": 6.645, "c": 5.611}, "sites": [["Ir", "6i", 0.2536, 0, 0.2456], ["Sn", "2c", "1/3", "2/3", 0], ["Sn", "3g", 0.597, 0, 0.5], ["B", "1a", 0, 0, 0], ["B", "1b", 0, 0, 0.5]], "relaxed_in": "r²SCAN", "starting_structure": "a measured one from the Crystallography Open Database"}, "ground_state": {"method": "r²SCAN", "program": "dft", "energy_above_hull_meV_per_atom": 0, "magnetic_order": "none"}, "notes_on_the_results": {"notes": ["The wavevectors were chosen by the learned potentials PET-OMAD and PET-MAD, which give 9.3 and 10.4 × 10⁻⁶/K for the mean coefficient at 300 K, on structures that the potentials relaxed and DFT didn't. In our tests such a set typically missed a denser one's mean coefficient by 1%, and one time in ten by 4%, and an axis by three times as much.", "No mode at these wavevectors has a negative Grüneisen parameter.", "In DFT the crystal has no imaginary mode at the wavevectors that were calculated for these numbers, near the volume that zero-point motion gives it. The electrons are smeared by 0.25 eV, which can hide an instability that comes from states near the Fermi level. The crystal is stable throughout the zone in the learned potentials PET-OMAD, PET-MAD and PET-OMat, on structures that the potentials relaxed and DFT didn't.", "A separate calculation of its harmonic spectrum, by frozen waves, found no imaginary mode at its own wavevectors."]}, "run_times": {"this_property": ["The learned potential PET-OMAD, relaxation, and quasi-harmonic phonons in supercells (13-atom unit cell): 1.7 min on 4 vCPUs (AMD EPYC).", "The learned potential PET-MAD, relaxation, and quasi-harmonic phonons in supercells (13-atom unit cell): 2.3 min on 4 vCPUs (AMD EPYC).", "The learned potential PET-OMat, relaxation, and quasi-harmonic phonons in supercells (13-atom unit cell): 1.7 min on 4 vCPUs (AMD EPYC).", "r²SCAN single point, 16 runs (13 atoms, 252 k-points): 19 to 47 s each on 4 vCPUs, summing to 7.6 min.", "r²SCAN single point, 96 runs (26 atoms): from 17 s (64 k-points) to 2.2 min (75 k-points) on 16 vCPUs, summing to 65 min.", "Together these used 18 vCPU-hours."]}}